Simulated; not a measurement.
{"formula": "RaCu3O4", "space_group": "Cmmm", "property": "band gap", "method": {"name": "HSE06, without phonons or spin–orbit coupling, but for the values that name the coupling", "program": "dft", "known_error": "In our tests on nine magnetic oxides of copper, HSE06's gap was always wider than the measured one, by 1.4 eV on average."}, "notes": ["Whether the gap is direct is judged in the zone of the magnetic cell, which is twice as large as the crystal's primitive cell and folds its bands.", "Excitations within a partly filled d shell can absorb light far below this gap.", "That is with the moments along c, and is only an estimate, since a magnet's band edges may be other states in the two methods.", "The remaining notes are on the crystal's structure and ground state.", "Nearly all the compounds of Ra from which the hull is built are copies of like elements' compounds, so a missing competing phase is likelier than usual.", "r²SCAN can choose the wrong magnetic order, or give one to a crystal that really has none."], "caution": "The crystal's structure or ground state is in some doubt; see the notes after the results.", "structure": {"cell": {"a": 5.529, "b": 10.987, "c": 4.164}, "sites": [["Ra", "2a", 0, 0, 0], ["Cu", "2c", 0.5, 0, 0.5], ["Cu", "4j", 0, 0.2469, 0.5], ["O", "8q", 0.2409, 0.3713, 0.5]], "relaxed_in": "r²SCAN", "starting_structure": "a guess, made by putting other elements into another crystal's structure, with its cell estimated from like compounds, by learned potentials and a fit to DFT's volumes"}, "values": {"band_gap_eV": 2.78, "gap_type": "indirect", "least_direct_gap_eV": 2.97, "band_gap_with_spin_orbit_eV": 2.78, "sizes_of_the_largest_moments_within_atomic_spheres_μB": {"Cu": 0.69}}, "ground_state": {"method": "r²SCAN", "program": "dft", "energy_above_hull_meV_per_atom": 1, "band_gap_eV": 0.64, "band_gap_with_spin_orbit_eV": 0.63, "magnetic_order": "antiferromagnetic", "kind_of_order_is_decided_in_this_method": false}, "notes_on_the_results": {"notes": ["Spin–orbit coupling doesn't change the gap in r²SCAN on this structure, and so is taken not to change HSE06's.", "The remaining notes are on the crystal's structure and ground state.", "The magnetic order is undecided, since the lowest states are too close to rank with confidence.", "The gap depends on the order: in r²SCAN and on the same k-points, another state, with a net moment of 1.0 μB per formula unit, has a gap that is 0.16 eV narrower."]}, "run_times": {"this_property": ["HSE06 single point (16 atoms, 32 k-points, spin-polarised): 51 s on 16 vCPUs (Intel Xeon)."]}}